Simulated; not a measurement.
{"formula": "LiTlF4", "space_group": "I4_1/a", "property": "band gap under pressure", "method": {"name": "r²SCAN, from cells of slightly less and more volume with the shape and atoms relaxed, at 0 K", "program": "dft", "known_error": "In our tests of r²SCAN on nine mostly stiff crystals without moments, the gap's dE/d ln V was on average 1.0 eV from the measured one and its dE/dP 7 meV per GPa, though a soft crystal's error per GPa can be many times that."}, "notes": ["The slopes leave out spin–orbit coupling, which can change them.", "The remaining notes are on the crystal's structure and ground state.", "The gap of a halide in r²SCAN is typically 25 to 35% too narrow, by our tests."], "caution": "Some of these results are doubtful; see the notes after them.", "values": {"gap_slope_with_pressure_meV_per_GPa": null, "gap_slope_with_log_volume_eV": null, "least_direct_gap_slope_with_log_volume_eV": -4.97, "hydrostatic_bulk_modulus_GPa": 86.4}, "structure": {"origin_choice": 2, "cell": {"a": 5.149, "c": 10.648}, "sites": [["Li", "4a", 0, 0.25, 0.125], ["Tl", "4b", 0, 0.25, 0.625], ["F", "16f", 0.1682, 0.0263, 0.7932]], "relaxed_in": "r²SCAN", "starting_structure": "a calculated one, made by putting other elements into a structure from the Materials Project or the Crystallography Open Database and relaxing it with the learned potential PET-OMat"}, "ground_state": {"method": "r²SCAN", "program": "dft", "energy_above_hull_meV_per_atom": 0, "band_gap_eV": 3.42, "band_gap_with_spin_orbit_eV": 3.42, "magnetic_order": "none"}, "notes_on_the_results": {"notes": ["With 2% less and more volume (steps of 0.02 in ln V), and the shape and atoms relaxed, the pressure changes by +1.81 and −1.65 GPa, which is a bulk modulus of 86.4 GPa. Each 1% of volume changes a by 0.38% and c by 0.23%.", "The r²SCAN gap changes by +91 meV when squeezed and by −101 meV when stretched. Those make no single slope, as the top of the valence bands moves to another k-point when squeezed. The squeezed side alone gives a dE/d ln V of −4.57 eV and the stretched side −5.06, and neither counts as a result.", "The least direct gap changes by +101 meV when squeezed and by −98 meV when stretched, so its dE/d ln V is −4.97 eV and its dE/dP is 57.5 meV per GPa."]}, "run_times": {"this_property": ["r²SCAN relaxation in a fixed cell, 5 runs (12 atoms, 245 k-points): from 3 s (1 step) to 16 s (3 steps) on 16 vCPUs (Intel Xeon), summing to 47 s.", "r²SCAN single point with band energies, 3 runs (12 atoms, 75 k-points, bands at 26 k-points): 8 s each on 4 vCPUs (Intel Xeon), summing to 24 s.", "Together these used 14 vCPU-minutes."]}}